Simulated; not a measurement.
{"formula": "Ca3ZrSi2O9", "space_group": "P2_1/c", "property": "the electronic and static permittivities, Born charges and optical vibrations at Γ", "method": {"name": "the dielectric response, starting from the crystal as relaxed in r²SCAN+rVV10", "program": "our DFT code", "run_in": "r²SCAN+rVV10", "as_run": ["Our DFT code calculated the response to a field by perturbation theory in r²SCAN, and the vibrations at Γ from displacements in r²SCAN+rVV10, for the relaxed crystal."], "by_quantity": ["birefringence: r²SCAN, of the electrons alone, at long wavelengths; in size", "electronic permittivity: r²SCAN", "refractive index: r²SCAN, of the electrons alone, at long wavelengths"], "in_general": "Perturbation theory gives the electronic permittivity and, except in most magnets, the Born charges. Where it can't take the ground state's functional, another stands in. Harmonic vibrations give the ions' part. Against measurements, r²SCAN's electronic permittivity was typically 5% off (HSE06's 2%), at worst 31% high or 66% low, and the top frequency 3%. Across 120 crystals, r²SCAN's static permittivity was typically 4% off below 20, and 21% above. Our DFT code gives the electrons' response and force constants. A repeat uses VASP. Our own scripts take slopes where runs give only forces or Berry phases, impose symmetry and sum rules, find the modes, and apply Gonze and Lee's formulas."}, "notes": ["Our DFT code calculated the response to a field by perturbation theory in r²SCAN, and the vibrations at Γ from displacements in r²SCAN+rVV10, for the relaxed crystal."], "values": {"electronic_permittivity": "3.13 (in r²SCAN)", "static_permittivity": 11.4, "refractive_index": "1.769 (in r²SCAN)", "birefringence": "0.026 (in r²SCAN)", "lowest_optical_vibration_at_Γ_in_cm⁻¹": 84, "highest_vibration_at_Γ_without_the_longitudinal_shift_in_cm⁻¹": 1053, "highest_vibration_at_Γ_with_the_longitudinal_shift_in_cm⁻¹": 1094}, "structure": {"cell": {"a": 7.353, "b": 10.141, "c": 10.393, "beta": 91.05}, "sites": [["Ca", "4e", 0.1181, 0.1714, 0.0882], ["Ca", "4e", 0.3649, 0.0791, 0.3873], ["Ca", "4e", 0.3736, 0.6952, 0.3998], ["Zr", "4e", 0.1226, 0.5653, 0.1145], ["Si", "4e", 0.1672, 0.623, 0.6837], ["Si", "4e", 0.4011, 0.1347, 0.8089], ["O", "4e", 0.0857, 0.0056, 0.2538], ["O", "4e", 0.0955, 0.1113, 0.5116], ["O", "4e", 0.1052, 0.7366, 0.2442], ["O", "4e", 0.142, 0.6182, 0.5306], ["O", "4e", 0.3062, 0.5014, 0.2631], ["O", "4e", 0.3433, 0.6091, 0.0149], ["O", "4e", 0.3548, 0.235, 0.2245], ["O", "4e", 0.3789, 0.1673, 0.959], ["O", "4e", 0.3835, 0.6062, 0.7272]], "relaxed_in": "r²SCAN+rVV10", "starting_structure": "a measured one from the Crystallography Open Database"}, "notes_on_the_results": {"notes": ["Electronic permittivity ε∞, with the ions held: 3.08 along b, and from 3.13 to 3.18 in the plane of a and c, with a mean of 3.13. Well below the gap and above the vibrations, the mean gives a refractive index of 1.769, and the birefringence is 0.026.", "Born charges in e, as means over directions, with their range over an element's sites: Ca +2.36 to +2.48, Zr +4.77, Si +3.13, O −2.25 to −1.86.", "Static permittivity, with the ions free and the cell held: 12.1 along b, and from 9.77 to 12.3 in the plane of a and c, with a mean of 11.4. Of the 8.24 that the ions add to the mean, 0.85 comes from the vibration at 94 cm⁻¹ (kinetic energy 37% O, 31% Ca and 24% Zr). The lowest vibration that adds 0.1 or more is at 84 cm⁻¹ (43% O, 33% Ca and 20% Zr), and adds 0.14. The polar vibrations' mean frequency, weighted by what each adds and taken over inverse squares, is 167 cm⁻¹.", "Optical vibrations at Γ, without the longitudinal shift, run from 84 to 1053 cm⁻¹, and number 177. The lowest one's kinetic energy is 43% O, 33% Ca and 20% Zr, and the highest one's 60% O and 39% Si. With the field that a long polar wave brings, the highest frequency in any direction is 1094 cm⁻¹."]}, "run_times": {"this_calculation": ["Our DFT code, r²SCAN+rVV10 finite-difference Γ-point phonons with their ground state (60 atoms, 12 k-points): 10 min on 16 vCPUs (AMD EPYC).", "Our DFT code, r²SCAN DFPT permittivity and Born charges with their ground state (60 atoms, 12 k-points, further k-points of its own for the field's response): 34 s on 16 vCPUs (AMD EPYC).", "Together these used 2.9 vCPU-hours."]}}